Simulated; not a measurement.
{"molecule": "IrH(PF3)4", "what": "How hydridotetrakis(trifluorophosphine)iridium ionises, takes up an electron and breaks into ions, in the gas", "formula": "HF12IrP4", "ligands": {"PF3": "trifluorophosphine"}, "about": "Each species is calculated as one molecule in vacuum, in its lowest form found. Molecules are chosen to fill series, and some have never been made.", "series": ["The ions of MH(PF3)4, in the gas", "The ions of IrH(PF3)ₙ, in the gas", "Ions by the loss of H from MH(PF3)4, in the gas", "Ions by the loss of H from IrH(PF3)ₙ, in the gas", "Ions by the loss of PF3 from MH(PF3)4, in the gas", "Ions by the loss of PF3 from IrH(PF3)ₙ, in the gas"], "method": {"program": "PySCF 2.15.1, with density fitting. Our own code converges most of its orbitals, by direct minimisation, moves the atoms, and does some of its sums in a faster order.", "structures": "Relaxed in ωB97X-D3(BJ) and def2-TZVP (def2-SVP on C and H past 12 atoms), with core potentials beyond Kr, and with diffuse s and p functions for an anion. Differences of its forces gave the harmonic vibrations. Hirshfeld's charges and spins rest on spherical, spin-restricted Hartree–Fock atoms in their ground configurations, with fractional fillings.", "search": "A neutral's shapes, conformers and spins were searched with the learned potential OrbMol-v2, and then with DFT. Each ion was relaxed in its likely spins, first in def2-SVP, from the neutral's structure, from forms that the potential proposed and, with up to 8 atoms, from stretched and bent ones. It's the lowest form that any start reached, even if its bonds changed. Other isomers weren't searched for, and may lie lower.", "energies": "Differences of single points on those structures, with all electrons and scalar relativity (X2C), in x2c-TZVPPall with diffuse s, p and d functions (on H, x2c-TZVPall with a diffuse s). Each electronic state is the lowest found in ωB97X-D3(BJ), and the other methods start from it. Open shells are unrestricted, and so is a singlet where that was found to lower it. The main method is ωB97M-V, whose VV10 term is added after convergence, and B2GP-PLYP is a double hybrid. Each species has the spin that is lowest in ωB97M-V, unless all three other functionals put another lower. PBE0, and r²SCAN more so, tend to spread a hole or an extra electron too widely, which makes such ions too stable. An anion counts only if it holds its electron, in ωB97M-V and at its own structure, since the energy of one that doesn't depends on the basis.", "shared_terms": "Every method's value includes the same spin–orbit shift, from two-component X2C with Boettger's screening, in a split-valence basis, with 30% exact and 70% non-collinear Slater exchange, whose spin part is scaled where a transition metal's spin would otherwise change. In tests that scaling itself lowered a state by up to 0.14 eV (2% of an ionisation energy), and which states had it isn't recorded. The shift can also miss much of a degenerate level's lowering, which matters most in small radicals of heavy metals. Adiabatic values and thresholds are for 0 K, with the same unscaled zero-point energies. Vertical ones have none. An affinity is positive where the anion lies below the neutral.", "neutrals_whose_search_was_refined_in_PBE0-D3(BJ)_in_dft": ["IrH(PF3)4", "Ir(PF3)4", "IrH(PF3)3", "PF3"]}, "checks_against_measurements": ["On 24 measured vertical ionisation energies of transition metals' compounds (d⁰ and d¹⁰ halides and oxides, metallocenes and two carbonyls), ωB97M-V is off by a mean of 0.22 eV (2.3%), which passes the limit of 5% that was set beforehand, as do its trends. It had no case like this one, so this counts as unchecked.", "On 23 measured adiabatic ionisation energies of transition metals' compounds (small oxides, carbonyls, Cp compounds and three monofluorides), ωB97M-V is off by a mean of 0.22 eV (2.9%), which passes the limit of 5% that was set beforehand, as do its trends. It had no case like this one, so this counts as unchecked.", "On 36 measured adiabatic electron affinities of transition metals' compounds (mostly oxides and carbonyls, with only two halides), ωB97M-V is off by a mean of 0.20 eV (9.8%), which passes the limit of 12% that was set beforehand, as do its trends. It had no case like this one, so this counts as unchecked.", "On 14 measured vertical detachment energies (two thirds of them of metal halides' closed-shell anions), ωB97M-V is off by a mean of 0.13 eV (2.7%), but that is too few to judge. It gave no value for 1 more. Its mean signed error is -2.0%, and its largest is 0.22 eV. Its differences between related molecules are 17% off, and 5 of the 5 that are clearly not zero have the right sign. The other methods' mean errors are PBE0-D3(BJ) 11.1% on 14, r²SCAN-D4 15.0% on 14, B2GP-PLYP-D3(BJ) 5.4% on 14, CCSD(T) 1.2% on 14.", "On 16 measured thresholds of dissociative ionisation (of halomethanes, three hydrides and three carbonyls), ωB97M-V is off by a mean of 0.25 eV (2.1%), which passes the limit of 3% that was set beforehand, as do its trends. It had no case like this one, so this counts as unchecked.", "Vertical affinities and the other thresholds have no check of their own."], "check_of_the_search": "120 of these molecules, of up to 25 atoms, were drawn at random and calculated again from other starts, with twice the search. Of 63 main-group ones, 59 kept their ionisation energies and adiabatic affinity within 0.05 eV (about 0.5% of an ionisation energy), and in 1 a value changed by over 0.2 eV or only one search found the ion. Of 57 with a transition metal, 54 kept their ionisation energies and adiabatic affinity within 0.05 eV (about 0.5% of an ionisation energy), and in none a value changed by over 0.2 eV or only one search found the ion.", "check_in_a_second_code": "Psi4 1.11 repeated ωB97M-V's single points for 56 small molecules drawn at random, from its own first guess and with no search for the electronic state. Of 99 adiabatic ionisation energies and affinities, 88 agree within 0.02 eV (about 0.2% of an ionisation energy, or 1% of an affinity), and 9 differ by over 0.1 eV. In 8 of those Psi4's total energies are the higher, as they would be if it stopped in a higher state. The median difference is 0.3 meV. ", "ionisation": {"vertical_ionisation_energy": {"eV": {"ωB97M-V": 9.45, "PBE0-D3(BJ)": 9.36, "r²SCAN-D4": 9.18, "B2GP-PLYP-D3(BJ)": 9.61}, "agreement": "They agree on its sign, and span 0.43 eV (5% of ωB97M-V's).", "of_which_eV": {"spin–orbit": -0.09}}, "adiabatic_ionisation_energy": {"eV": {"ωB97M-V": 8.26, "PBE0-D3(BJ)": 8.19, "r²SCAN-D4": 8.11, "B2GP-PLYP-D3(BJ)": 8.36}, "agreement": "They agree on its sign, and span 0.25 eV (3% of ωB97M-V's).", "of_which_eV": {"zero-point": 0.04, "spin–orbit": -0.01}}, "the_ion's_relaxation_from_the_neutral's_structure_in_ωB97M-V_eV": -1.3, "the_orbital_that_is_emptied_in_ωB97M-V": {"percent_on": {"Ir 5d": 42, "P 3p": 23, "P 3s": 14, "F 2p": 12, "beyond the free atoms' filled and partly filled shells": 7}, "rms_radius_Å": 1.9, "without_that_electron_it_is_a": "doublet"}}, "attachment": {"adiabatic_electron_affinity": {"eV": {"ωB97M-V": 0.79, "PBE0-D3(BJ)": 0.91, "r²SCAN-D4": 1.03, "B2GP-PLYP-D3(BJ)": 0.81}, "agreement": "They agree on its sign, and span 0.24 eV (30% of ωB97M-V's).", "of_which_eV": {"zero-point": 0.09, "spin–orbit": 0.01}}, "anion's_vertical_detachment_energy": {"eV": {"ωB97M-V": 3.74, "PBE0-D3(BJ)": 3.87, "r²SCAN-D4": 3.76, "B2GP-PLYP-D3(BJ)": 3.83}, "agreement": "They agree on its sign, and span 0.13 eV (3% of ωB97M-V's).", "of_which_eV": {"spin–orbit": -0.01}}, "the_extra_electron's_orbital_in_the_relaxed_anion_in_ωB97M-V": {"percent_on": {"P 3p": 51, "F 2p": 23, "P 3s": 10, "Ir 5d": 5, "H 1s": 5, "beyond the free atoms' filled and partly filled shells": 5}, "rms_radius_Å": 1.9, "without_that_electron_it_is_a": "singlet"}, "notes": ["At the neutral's structure, IrH(PF3)4⁻ isn't bound in these calculations, so no vertical affinity is given."]}, "breaking": {"a_threshold_is": "The least energy that an electron has to bring, for two parts at rest in their lowest forms. An ion can appear later than that, since no barrier or rate of breaking is calculated, and attachment happens only at the molecule's resonances, which aren't calculated either. A negative threshold means that the step gives out energy. To break a bond into neutrals or an ion pair, an electron usually has to excite the molecule first, which can take several eV more than the energy given. Only the breaks that are listed were calculated, and another, such as one within a ligand or the loss of H2 or HX, may need less.", "breaks": [{"parts": [{"species": "Ir(PF3)4", "name": "tetrakis(trifluorophosphine)iridium", "spins": {"Ir(PF3)4": "doublet", "Ir(PF3)4⁺": "singlet", "Ir(PF3)4⁻": "singlet"}, "in_ωB97M-V_eV": {"adiabatic ionisation energy": 6.97, "adiabatic electron affinity": 4.0}}, {"species": "H", "name": "hydrogen atom", "spins": {"H": "doublet", "H⁺": "singlet", "H⁻": "singlet"}, "in_ωB97M-V_eV": {"adiabatic ionisation energy": 13.45, "adiabatic electron affinity": 0.76}}], "thresholds": [{"bond dissociation energy at 0 K": "IrH(PF3)4 → Ir(PF3)4 + H", "eV": {"ωB97M-V": 3.64, "PBE0-D3(BJ)": 3.47, "r²SCAN-D4": 3.46, "B2GP-PLYP-D3(BJ)": 3.52}, "agreement": "They agree on its sign, and span 0.18 eV (5% of ωB97M-V's).", "of_which_eV": {"zero-point": -0.23, "spin–orbit": 0.02}}, {"dissociative ionisation": "e⁻ + IrH(PF3)4 → Ir(PF3)4⁺ + H + 2 e⁻", "eV": {"ωB97M-V": 10.61, "PBE0-D3(BJ)": 10.5, "r²SCAN-D4": 10.52, "B2GP-PLYP-D3(BJ)": 10.51}, "agreement": "They agree on its sign, and span 0.11 eV (1% of ωB97M-V's).", "of_which_eV": {"zero-point": -0.18, "spin–orbit": 0.08}, "dissociation_energy_of_IrH(PF3)4⁺_into_these_in_ωB97M-V_eV": 2.35}, {"dissociative ionisation": "e⁻ + IrH(PF3)4 → Ir(PF3)4 + H⁺ + 2 e⁻", "eV": {"ωB97M-V": 17.1, "PBE0-D3(BJ)": 17.11, "r²SCAN-D4": 17.06, "B2GP-PLYP-D3(BJ)": 17.1}, "agreement": "They agree on its sign, and span 0.05 eV (0% of ωB97M-V's).", "of_which_eV": {"zero-point": -0.23, "spin–orbit": 0.02}, "dissociation_energy_of_IrH(PF3)4⁺_into_these_in_ωB97M-V_eV": 8.84}, {"dissociative attachment": "e⁻ + IrH(PF3)4 → Ir(PF3)4⁻ + H", "eV": {"ωB97M-V": -0.36, "PBE0-D3(BJ)": -0.43, "r²SCAN-D4": -0.42, "B2GP-PLYP-D3(BJ)": -0.57}, "agreement": "They agree on its sign, and span 0.21 eV (58% of ωB97M-V's).", "of_which_eV": {"zero-point": -0.27, "spin–orbit": 0.02}, "dissociation_energy_of_IrH(PF3)4⁻_into_these_in_ωB97M-V_eV": 0.43}, {"dissociative attachment": "e⁻ + IrH(PF3)4 → Ir(PF3)4 + H⁻", "eV": {"ωB97M-V": 2.88, "PBE0-D3(BJ)": 2.89, "r²SCAN-D4": 2.78, "B2GP-PLYP-D3(BJ)": 3.01}, "agreement": "They agree on its sign, and span 0.23 eV (8% of ωB97M-V's).", "of_which_eV": {"zero-point": -0.23, "spin–orbit": 0.02}, "dissociation_energy_of_IrH(PF3)4⁻_into_these_in_ωB97M-V_eV": 3.67}, {"ion pair": "e⁻ + IrH(PF3)4 → Ir(PF3)4⁺ + H⁻ + e⁻", "eV": {"ωB97M-V": 9.85, "PBE0-D3(BJ)": 9.92, "r²SCAN-D4": 9.84, "B2GP-PLYP-D3(BJ)": 10.0}, "agreement": "They agree on its sign, and span 0.16 eV (2% of ωB97M-V's).", "of_which_eV": {"zero-point": -0.18, "spin–orbit": 0.08}}]}, {"parts": [{"species": "IrH(PF3)3", "name": "hydridotris(trifluorophosphine)iridium", "spins": {"IrH(PF3)3": "singlet", "IrH(PF3)3⁺": "doublet", "IrH(PF3)3⁻": "doublet"}, "in_ωB97M-V_eV": {"adiabatic ionisation energy": 8.25, "adiabatic electron affinity": 2.15}}, {"species": "PF3", "name": "phosphorus trifluoride", "spins": {"PF3": "singlet", "PF3⁺": "doublet", "PF3⁻": "doublet"}, "in_ωB97M-V_eV": {"adiabatic ionisation energy": 11.4, "adiabatic electron affinity": -0.36}}], "thresholds": [{"bond dissociation energy at 0 K": "IrH(PF3)4 → IrH(PF3)3 + PF3", "eV": {"ωB97M-V": 1.86, "PBE0-D3(BJ)": 1.95, "r²SCAN-D4": 1.95, "B2GP-PLYP-D3(BJ)": 1.95}, "agreement": "They agree on its sign, and span 0.09 eV (5% of ωB97M-V's).", "of_which_eV": {"zero-point": -0.08, "spin–orbit": 0.08}}, {"dissociative ionisation": "e⁻ + IrH(PF3)4 → IrH(PF3)3⁺ + PF3 + 2 e⁻", "eV": {"ωB97M-V": 10.11, "PBE0-D3(BJ)": 10.25, "r²SCAN-D4": 10.3, "B2GP-PLYP-D3(BJ)": 10.52}, "agreement": "They agree on its sign, and span 0.41 eV (4% of ωB97M-V's).", "of_which_eV": {"zero-point": -0.04, "spin–orbit": -0.04}, "dissociation_energy_of_IrH(PF3)4⁺_into_these_in_ωB97M-V_eV": 1.85}, {"dissociative ionisation": "e⁻ + IrH(PF3)4 → IrH(PF3)3 + PF3⁺ + 2 e⁻", "eV": {"ωB97M-V": 13.26, "PBE0-D3(BJ)": 13.13, "r²SCAN-D4": 12.97, "B2GP-PLYP-D3(BJ)": 13.2}, "agreement": "They agree on its sign, and span 0.29 eV (2% of ωB97M-V's).", "of_which_eV": {"zero-point": -0.05, "spin–orbit": 0.08}, "dissociation_energy_of_IrH(PF3)4⁺_into_these_in_ωB97M-V_eV": 5.0}, {"dissociative attachment": "e⁻ + IrH(PF3)4 → IrH(PF3)3⁻ + PF3", "eV": {"ωB97M-V": -0.29, "PBE0-D3(BJ)": -0.23, "r²SCAN-D4": -0.31, "B2GP-PLYP-D3(BJ)": -0.19}, "agreement": "They agree on its sign, and span 0.12 eV (41% of ωB97M-V's).", "of_which_eV": {"zero-point": -0.14, "spin–orbit": 0.04}, "dissociation_energy_of_IrH(PF3)4⁻_into_these_in_ωB97M-V_eV": 0.5}, {"dissociative attachment": "e⁻ + IrH(PF3)4 → IrH(PF3)3 + PF3⁻", "eV": {"ωB97M-V": 2.22, "PBE0-D3(BJ)": 2.16, "r²SCAN-D4": 2.12, "B2GP-PLYP-D3(BJ)": 2.29}, "agreement": "They agree on its sign, and span 0.17 eV (8% of ωB97M-V's).", "of_which_eV": {"zero-point": -0.16, "spin–orbit": 0.08}, "dissociation_energy_of_IrH(PF3)4⁻_into_these_in_ωB97M-V_eV": 3.01}, {"ion pair": "e⁻ + IrH(PF3)4 → IrH(PF3)3⁺ + PF3⁻ + e⁻", "eV": {"ωB97M-V": 10.47, "PBE0-D3(BJ)": 10.46, "r²SCAN-D4": 10.47, "B2GP-PLYP-D3(BJ)": 10.86}, "agreement": "They agree on its sign, and span 0.40 eV (4% of ωB97M-V's).", "of_which_eV": {"zero-point": -0.12, "spin–orbit": -0.04}}]}], "notes": ["In ωB97M-V the lowest dissociative ionisation here is e⁻ + IrH(PF3)4 → IrH(PF3)3⁺ + PF3 + 2 e⁻, at 10.11 eV. Another is lower in B2GP-PLYP-D3(BJ).", "In ωB97M-V the lowest dissociative attachment here is e⁻ + IrH(PF3)4 → Ir(PF3)4⁻ + H, at -0.36 eV. It's the lowest in the other methods too."]}, "structures": [{"species": "IrH(PF3)4", "spin": "singlet", "in_ωB97X-D3(BJ)": {"parts": [{"part": "Ir", "count": 1, "Hirshfeld_charge_e": -0.23}, {"part": "H", "count": 1, "distances_Å": {"Ir–H": 1.632}, "Hirshfeld_charge_e": -0.02}, {"part": "PF3", "count": 1, "distances_Å": {"Ir–P": 2.223}, "Hirshfeld_charge_e": 0.1}, {"part": "PF3", "count": 3, "distances_Å": {"Ir–P": 2.206}, "Hirshfeld_charge_e": 0.05}], "angles_degrees": {"H–Ir–P": [83, 180], "P–Ir–P": [97, 98, 118, 119]}, "zero_point_energy_eV": 1.416, "atoms_Å": "Ir 0.000 0.000 0.000; H 0.907 -0.556 -1.238; F -2.776 0.612 1.615; P -1.230 0.749 1.693; F -1.144 2.253 2.075; F -1.009 0.135 3.104; F 3.025 -0.539 1.124; P 1.965 0.567 0.826; F 2.897 1.509 0.001; F 2.029 1.319 2.195; F -1.977 2.314 -1.200; P -0.882 1.264 -1.579; F 0.046 2.191 -2.422; F -1.621 0.588 -2.776; F -1.282 -2.778 -1.136; P -0.640 -2.108 0.118; F 0.415 -3.219 0.413; F -1.712 -2.524 1.177"}}, {"species": "IrH(PF3)4⁺", "spin": "doublet", "⟨S²⟩_in_ωB97M-V": 0.75, "starts_relaxed": {"by the learned potential": 24, "by DFT": 3}, "in_ωB97X-D3(BJ)": {"parts": [{"part": "Ir", "count": 1, "Hirshfeld_charge_e": -0.1, "Hirshfeld_spin": 0.61}, {"part": "H", "count": 1, "distances_Å": {"Ir–H": 1.626}, "Hirshfeld_charge_e": -0.01, "Hirshfeld_spin": 0.01}, {"part": "PF3", "count": 1, "distances_Å": {"Ir–P": 2.289}, "Hirshfeld_charge_e": 0.25, "Hirshfeld_spin": 0.05}, {"part": "PF3", "count": 1, "distances_Å": {"Ir–P": 2.229}, "Hirshfeld_charge_e": 0.28, "Hirshfeld_spin": 0.14}, {"part": "PF3", "count": 2, "distances_Å": {"Ir–P": 2.262}, "Hirshfeld_charge_e": 0.29, "Hirshfeld_spin": 0.1}], "angles_degrees": {"H–Ir–P": [81, 82, 89, 174], "P–Ir–P": [97, 98, 99, 156]}, "zero_point_energy_eV": 1.456, "atoms_Å": "Ir 0.000 0.000 0.000; H 0.694 -0.576 -1.353; F -2.694 0.408 1.832; P -1.191 0.733 1.811; F -1.205 2.246 2.084; F -0.750 0.192 3.184; F 2.758 -0.568 1.593; P 2.024 0.514 0.780; F 3.094 0.885 -0.256; F 2.114 1.714 1.744; F -0.909 3.077 -0.739; P -0.276 1.808 -1.331; F 1.009 2.377 -1.950; F -1.145 1.584 -2.574; F -0.914 -3.079 -0.357; P -0.019 -2.202 0.525; F 1.330 -2.925 0.417; F -0.472 -2.620 1.935"}}, {"species": "IrH(PF3)4⁻", "spin": "doublet", "⟨S²⟩_in_ωB97M-V": 0.75, "starts_relaxed": {"by the learned potential": 20, "by DFT": 2}, "in_ωB97X-D3(BJ)": {"parts": [{"part": "Ir", "count": 1, "Hirshfeld_charge_e": -0.26, "Hirshfeld_spin": 0.07}, {"part": "H", "count": 1, "distances_Å": {"Ir–H": 1.641}, "Hirshfeld_charge_e": -0.06, "Hirshfeld_spin": 0.02}, {"part": "PF3", "count": 1, "distances_Å": {"Ir–P": 2.356}, "Hirshfeld_charge_e": -0.44, "Hirshfeld_spin": 0.87}, {"part": "PF3", "count": 3, "distances_Å": {"Ir–P": 2.185}, "Hirshfeld_charge_e": -0.08, "Hirshfeld_spin": 0.01}], "angles_degrees": {"H–Ir–P": [85, 86, 180], "P–Ir–P": [93, 94, 96, 119, 120]}, "zero_point_energy_eV": 1.323, "atoms_Å": "Ir 0.000 0.000 0.000; H -0.638 1.008 -1.127; F 1.760 -2.640 0.929; P 0.921 -1.455 1.608; F -0.343 -2.553 1.890; F 2.385 -0.694 2.011; F -1.552 -1.385 -2.499; P -1.123 -1.590 -0.993; F -0.545 -3.041 -1.161; F -2.549 -2.037 -0.486; F 2.039 1.249 -2.203; P 1.956 0.608 -0.761; F 2.812 1.724 -0.045; F 3.137 -0.413 -0.947; F -2.587 1.461 1.367; P -1.017 1.281 1.435; F -0.936 1.048 2.991; F -0.706 2.831 1.472"}}], "run_times": ["ωB97X-D3(BJ) relaxations of a neutral species, with its vibrations, and its single points in four functionals and with spin–orbit coupling, and its ions at that structure, its Hartree–Fock orbitals and its dipole in small fields, in PySCF, 2 runs (17 to 18 atoms): 2,886 to 3,162 s each on 32 vCPUs (AMD EPYC, Intel Xeon).", "search over the ions' shapes, conformers and spins, with the learned potential OrbMol-v2, 4 runs (4 to 18 atoms): 19 to 104 s each on 4 vCPUs (AMD EPYC).", "ωB97X-D3(BJ) relaxations of a cation, with its vibrations, and its single points in four functionals and with spin–orbit coupling, in PySCF, 2 runs (17 to 18 atoms): 2,029 to 3,543 s each on 32 vCPUs (AMD EPYC, Intel Xeon).", "ωB97X-D3(BJ) relaxations of an anion, with its vibrations, and its single points in four functionals and with spin–orbit coupling, in PySCF, 2 runs (17 to 18 atoms): 3,493 to 4,556 s each on 32 vCPUs (AMD EPYC).", "ωB97X-D3(BJ) relaxations of a neutral species, with its vibrations, and its single points in four functionals and with spin–orbit coupling, and its ions at that structure, its Hartree–Fock orbitals and its dipole in small fields, in PySCF, 2 runs (1 to 4 atoms): 6 to 63 s each on 4 vCPUs (AMD EPYC).", "ωB97X-D3(BJ) relaxations of a cation, with its vibrations, and its single points in four functionals and with spin–orbit coupling, in PySCF, 2 runs (1 to 4 atoms): 4 to 135 s each on 4 vCPUs (AMD EPYC).", "ωB97X-D3(BJ) relaxations of an anion, with its vibrations, and its single points in four functionals and with spin–orbit coupling, in PySCF, 2 runs (1 to 4 atoms): 4 to 226 s each on 4 vCPUs (AMD EPYC).", "ωB97X-D3(BJ) relaxations of a neutral species, with its vibrations, and its single points in four functionals and with spin–orbit coupling, and its ions at that structure, its Hartree–Fock orbitals and its dipole in small fields, in PySCF (14 atoms): 2,843 s on 16 vCPUs (AMD EPYC).", "ωB97X-D3(BJ) relaxations of a cation, with its vibrations, and its single points in four functionals and with spin–orbit coupling, in PySCF (14 atoms): 2,268 s on 16 vCPUs (AMD EPYC).", "ωB97X-D3(BJ) relaxations of an anion, with its vibrations, and its single points in four functionals and with spin–orbit coupling, in PySCF (14 atoms): 3,628 s on 16 vCPUs (AMD EPYC)."]}